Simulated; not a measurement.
{"formula": "C12H36AgBiI12N4", "space_group": "P-1", "property": "surface energy and band edges", "of": {"face": "(1 0 -1)", "terminations": ["Ag, with H at 0.31 Å beneath it as cut", "H, with HI at 0.47 Å beneath it as cut"]}, "method": {"name": "r²SCAN+rVV10 on a slab", "program": "dft"}, "notes": ["The slab's two sides differ, so its energy and stress are their means, and any pair of numbers is in the order of the terminations.", "The slab is bare and stoichiometric. A learned potential (PET-OMat) chose its cut.", "The values leave out spin–orbit coupling.", "The remaining notes are on the crystal's structure and ground state.", "r²SCAN+rVV10 puts Cu's and Ag's filled d levels too high, so such a compound's gap is typically 0.6 to 1.1 eV too narrow, and can close.", "With spin–orbit coupling a gap in r²SCAN+rVV10 is usually too narrow, so it needn't be nearer the real one than the gap without."], "caution": "Some of these results are doubtful; see the notes after them.", "structure": {"cell": {"a": 8.63, "b": 9.34, "c": 12.122, "alpha": 90.06, "beta": 95.14, "gamma": 90.77}, "sites": [["Ag", "1a", 0, 0, 0], ["Bi", "1e", 0.5, 0.5, 0], ["C", "2i", 0.0341, 0.5883, 0.3389], ["C", "2i", 0.0861, 0.4767, 0.259], ["C", "2i", 0.1762, 0.6601, 0.3985], ["C", "2i", 0.3209, 0.1666, 0.6331], ["C", "2i", 0.4142, 0.9967, 0.7812], ["C", "2i", 0.4533, 0.0716, 0.676], ["N", "2i", 0.0515, 0.5968, 0.8006], ["N", "2i", 0.4536, 0.0954, 0.1763], ["H", "2i", 0.0179, 0.6829, 0.8452], ["H", "2i", 0.0368, 0.4641, 0.6019], ["H", "2i", 0.038, 0.3317, 0.7063], ["H", "2i", 0.1117, 0.5275, 0.8545], ["H", "2i", 0.1269, 0.6344, 0.746], ["H", "2i", 0.1536, 0.5242, 0.1961], ["H", "2i", 0.1549, 0.3938, 0.3026], ["H", "2i", 0.2353, 0.7311, 0.3443], ["H", "2i", 0.2137, 0.1077, 0.6086], ["H", "2i", 0.2583, 0.5846, 0.4383], ["H", "2i", 0.2998, 0.2517, 0.6912], ["H", "2i", 0.3115, 0.9273, 0.7677], ["H", "2i", 0.3473, 0.0431, 0.1744], ["H", "2i", 0.3946, 0.0732, 0.8464], ["H", "2i", 0.4481, 0.186, 0.2244], ["H", "2i", 0.4406, 0.864, 0.3057], ["H", "2i", 0.4699, 0.1314, 0.098], ["H", "2i", 0.4767, -0.0079, 0.6135], ["I", "2i", 0.0502, 0.0234, 0.2235], ["I", "2i", 0.1124, 0.7958, 0.5318], ["I", "2i", 0.2029, 0.3081, 0.9766], ["I", "2i", 0.3006, 0.7687, 0.0286], ["I", "2i", 0.3808, 0.2762, 0.4855], ["I", "2i", 0.4591, 0.5419, 0.7471]], "relaxed_in": "r²SCAN+rVV10", "starting_structure": "a measured one from the Crystallography Open Database", "slab": {"atoms": 198, "thickness_A": 22.0, "surface_cell": {"a": 9.34, "b": 14.24, "gamma": 90.5}}}, "values": {"mean_surface_energy_J_per_m2": null, "ionisation_energy_eV": null, "electron_affinity_eV": null}, "ground_state": {"method": "r²SCAN+rVV10", "program": "dft", "energy_above_hull_meV_per_atom": 63, "magnetic_order": "none"}, "notes_on_the_results": {"notes": ["As cut, the slab has an electric field inside, from a polar cut or from charge that passes between its sides, and it wasn't relaxed. Another termination of this face needn't have one. Such a field tilts a slab's levels, and makes its energy depend on its thickness. So its figures are unreliable, and none is given as a value.", "The cut breaks 2.3 Ag–I (2.71 to 3.39 Å) bonds per nm², besides 1.5 H–I (2.69 Å) contacts, for the two new faces together.", "The remaining notes are on the crystal's structure and ground state.", "The ground state's band edges weren't searched for again with spin–orbit coupling, so its gap with that may be too wide."], "on_the_method": {"known_error": "None applies, since it gives no value."}}, "run_times": {"this_property": ["The learned potential PET-OMat, first guess at the structure, which DFT may not use (66 atoms): 28 s on 4 vCPUs (Intel Xeon).", "The learned potential PET-OMat, screening and relaxations of candidate slabs, 10 runs: from 7 s (at most 128 atoms) to 26 min (at most 200 atoms, 13 faces) on 16 vCPUs, summing to 52 min.", "r²SCAN+rVV10 relaxation in a fixed cell, 4 runs (4 k-points, cell with vacuum): from 42 s (66 atoms, 6 steps) to 5.6 min (198 atoms, 8 steps) on 16 vCPUs (Intel Xeon), summing to 13 min.", "r²SCAN+rVV10 single point, 23 runs: from 13 s (66 atoms, 20 k-points) to 12 min (198 atoms, 30 k-points, cell with vacuum) on 16 vCPUs, summing to 60 min.", "r²SCAN+rVV10 single point with band energies, 4 runs: from 15 s (66 atoms, 8 k-points, bands at 1 k-point) to 4.7 min (198 atoms, 4 k-points, bands at 14 k-points, cell with vacuum) on 16 vCPUs (Intel Xeon), summing to 7.0 min.", "HSE06 single point with band energies (66 atoms, 6 k-points, bands at 5 k-points): 62 s on 32 vCPUs (Intel Xeon).", "HSE06 single point, 2 runs (cell with vacuum): 67 s (132 atoms, 1 k-point) and 97 s (66 atoms, 4 k-points) on 16 vCPUs.", "Together these used 37 vCPU-hours.", "These runs were for 7 cuts of its faces together."]}}